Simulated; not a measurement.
{"formula": "In2CrZr2Se6", "space_group": "C2/m", "property": "band gap and magnetic moments under pressure", "method": {"name": "r²SCAN+rVV10, from cells of slightly less and more volume with the shape and atoms relaxed, at 0 K", "program": "dft", "known_error": "In our tests of r²SCAN on nine mostly stiff crystals without moments, the gap's dE/d ln V was on average 1.0 eV from the measured one and its dE/dP 7 meV per GPa, though a soft crystal's error per GPa can be many times that, and those tests say nothing of a magnet's slopes."}, "notes": ["The remaining notes are on the crystal's structure and ground state.", "r²SCAN+rVV10 can choose the wrong magnetic order, or give one to a crystal that really has none."], "caution": "The crystal's structure or ground state is in some doubt; see the notes after the results.", "values": {"gap_slope_with_pressure_meV_per_GPa": null, "gap_slope_with_log_volume_eV": null, "least_direct_gap_slope_with_log_volume_eV": null, "log_moment_slope_with_log_volume": 0.14, "hydrostatic_bulk_modulus_GPa": 35.2}, "structure": {"cell": {"a": 6.58, "b": 11.399, "c": 7.898, "beta": 106.07}, "sites": [["In", "4g", 0, 0.1672, 0], ["Cr", "2c", 0, 0, 0.5], ["Zr", "4h", 0, 0.3285, 0.5], ["Se", "4i", 0.2574, 0, 0.305], ["Se", "8j", 0.2413, 0.1648, 0.709]], "relaxed_in": "r²SCAN+rVV10", "starting_structure": "a calculated one from the Alexandria database"}, "ground_state": {"method": "r²SCAN+rVV10", "program": "dft", "energy_above_hull_meV_per_atom": 59, "band_gap_eV": 0.06, "magnetic_order": "antiferromagnetic", "kind_of_order_is_decided_in_this_method": false}, "notes_on_the_results": {"notes": ["With 1% less and more volume (steps of 0.01 in ln V), and the shape and atoms relaxed, in the same magnetic order, the pressure changes by +0.36 and −0.35 GPa, which is a bulk modulus of 35.2 GPa. Each 1% of volume changes a by 0.24%, b by 0.31% and c by 0.42%, and the angles too.", "The r²SCAN+rVV10 gap falls under 0.05 eV, which counts as none, when squeezed, so no slope is given. From the squeezed cell to the stretched one, the conduction bands begin 0.017, 0.059 and 0.099 eV above the top of the valence bands.", "The integral of the spin density's size, which is 0.39 μB per atom, changes by −0.15% when squeezed and by +0.14% when stretched, so d ln m/d ln V is 0.14.", "The remaining notes are on the crystal's structure and ground state.", "The magnetic order is undecided, since the lowest states are too close to rank with confidence.", "Calculated moments can open a gap as narrow as this crystal's in one that is really a metal, as r²SCAN's do in TaSe₂, though a real gap may also be wider."]}, "run_times": {"this_property": ["r²SCAN+rVV10 relaxation in a fixed cell, 7 runs (22 atoms, 189 k-points, spin-polarised): from 42 s (1 step) to 2.3 min (5 steps) on 16 vCPUs (AMD EPYC), summing to 12 min.", "r²SCAN+rVV10 single point with band energies, 3 runs (22 atoms, 189 k-points, spin-polarised): from 1.8 min (bands at 83 k-points) to 2.4 min (bands at 134 k-points) on 16 vCPUs (AMD EPYC), summing to 6.0 min.", "Together these used 4.8 vCPU-hours."]}}